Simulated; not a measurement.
{"formula": "Sr2TiO4", "space_group": "I4/mmm", "property": "point defect", "of": {"defect": "Ti vacancy"}, "method": {"name": "HSE06 supercell at one k-point, with the atoms held where r²SCAN left them after a search in PBEsol, and corrected for its size", "program": "VASP 6.6.1, with our DFT code for the band gap and the permittivities, and pydefect 0.10.1 for the correction", "known_error": "This sort of defect wasn't checked systematically, but donors' levels deeper than 0.1 eV were 0.3 eV from measured ones on average, and anion vacancies' 0.5 eV; it binds localised holes less deeply than our study in r²SCAN, by up to 2 eV in the widest gaps."}, "notes": ["Charges from +4 to −4 were calculated, in a supercell of 63 atoms whose images lie 10.4 Å apart. There, at one mean-value k-point, away from Γ, VASP relaxed 57 defect structures with PBEsol, and then, with r²SCAN, the best at each charge that the defect held. A relaxation stops, often at its first step in the second functional, once it is predicted to gain under 4 meV more in the first or 8 meV in the second, and that gain is counted. One that runs out of steps may have up to 50 meV left. The size correction (after Kumagai and Oba) uses a static permittivity of 19 to 80 by axis.", "The remaining notes are on the crystal's structure and ground state.", "The gap in r²SCAN is typically 20 to 30% too narrow, by our tests."], "caution": "Some of these results are doubtful; see the notes after them.", "values": {"stable_charges": null, "transition_levels": null}, "structure": {"cell": {"a": 3.889, "c": 12.584}, "sites": [["Sr", "4e", 0, 0, 0.3547], ["Ti", "2a", 0, 0, 0], ["O", "4c", 0, 0.5, 0], ["O", "4e", 0, 0, 0.1579]], "relaxed_in": "r²SCAN", "starting_structure": "a measured one from the Crystallography Open Database"}, "ground_state": {"method": "r²SCAN", "program": "our DFT code", "energy_above_hull_meV_per_atom": 0, "magnetic_order": "none"}, "notes_on_the_results": {"notes": ["VASP then ran HSE06 on ten of the defect's structures and on the perfect cell, with the atoms held. Those are the states that were stable in r²SCAN or might become so, and the hybrid hasn't tested any other charge. The valence-band top is the perfect cell's highest level, moved by r²SCAN's step from its k-point to the true top, and the gap of 3.5 eV is HSE06's by our DFT code.", "Its levels in HSE06 aren't settled, since not every run finished soundly.", "Counting from the valence-band top, the study from r²SCAN's energies, in the same gap, has (+3/+2) at 0.71 eV; (+2/+1) at 0.85 eV; (+1/0) at 1.22 eV; (0/−3) unsettled at 1.26 eV; (−3/−4) at 1.99 eV. That study's energy at a charge of −3 isn't plain r²SCAN's, whose self-interaction tends to spread a carrier. The trapped hole's energy is taken from its orbital, as calculated in the same structure without that carrier.", "These further numbers aren't settled. By HSE06's own states, at +4, +3, +2, +1, 0, −1, −2, −3 and −4, (+4/+3) lies 0.09 eV above the valence-band top, (+3/+2) lies 0.69 eV above the valence-band top, (+2/+1) lies 1.09 eV above the valence-band top, (+1/0) lies 1.30 eV above the valence-band top, (0/−3) lies 1.49 eV above the valence-band top and (−3/−4) lies 1.68 eV above the valence-band top.", "The remaining notes are on the crystal's structure and ground state.", "Learned potentials relaxed some other structures of this formula and put them higher, and DFT didn't calculate them, so one may still be lower."]}, "run_times": {"this_property": ["Our DFT code, r²SCAN single point (7 atoms, 100 k-points): 4 s on 4 vCPUs (Intel Xeon 6975P-C).", "Our DFT code, HSE06 single point with band energies (7 atoms, 147 k-points, bands at 4 k-points): 29 s on 16 vCPUs (AMD EPYC).", "Our DFT code, r²SCAN single point with band energies (7 atoms, 243 k-points, bands at 4 k-points): 5 s on 4 vCPUs (AMD EPYC).", "Our DFT code, r²SCAN DFPT Γ-point phonons, permittivity and Born charges with their ground state (7 atoms, 147 k-points, further k-points of its own for the field's response): 22 s on 4 vCPUs (Intel Xeon 6975P-C).", "pydefect, finite-size charge corrections, 66 runs: 1 to 4 s each on 4 vCPUs, summing to 2.6 min.", "Its runs, timed or not, include those on the perfect crystal, and the semilocal search for the defect's structures."]}}